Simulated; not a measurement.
{"formula": "Ti2VB4", "space_group": "Immm", "property": "relaxed structure and formation energy", "method": {"name": "r²SCAN", "program": "dft", "known_error": "On alloys and other crystals with few anions or none in our tests, it missed measured formation enthalpies by 0.05 eV per atom and volumes by 1.5% on average. Its competing phases and elements may have used any of our builds. Put on one zero, their energies agreed within 0.13 meV per atom in nine of ten, but about one magnetic run in fifty ended in another state."}, "notes": ["A learned potential took the relaxation's first steps, and DFT finished it. No distortion of lower symmetry was looked for, except any that an order of spins or orbitals brings, so the crystal may be unstable against one.", "The hull is built from a list of measured and predicted phases of these elements, in the same method. Most of those were relaxed by a learned potential and then loosely by DFT, which in a few left the potential's cell as it was.", "In our tests the cohesive energies of 22 transition metals missed by 0.4 eV per atom on average, and a compound carries its elements' errors in proportion.", "The states at the Fermi level are averaged over about 0.1 eV.", "A label such as B1 counts that element's sites, in the structure's order.", "The formation energy is relative to ω-Ti (lower in r²SCAN than its usual form), bcc V and α-rhombohedral B.", "Our list of phases has no other structure of this formula, so none was compared."], "structure": {"cell": {"a": 3.01, "b": 3.175, "c": 13.603}, "sites": [["Ti", "4i", 0, 0, 0.1848], ["V", "2b", 0, 0.5, 0.5], ["B", "4i", 0, 0, 0.3701], ["B", "4j", 0.5, 0, 0.4365]], "relaxed_in": "r²SCAN", "before_relaxation": {"source": "a calculated one from the Open Quantum Materials Database", "space_group": "Immm", "cell": {"a": 3.015, "b": 3.175, "c": 13.629}, "sites": [["Ti", "4i", 0, 0, 0.1856], ["V", "2b", 0, 0.5, 0.5], ["B", "4i", 0, 0, 0.3703], ["B", "4j", 0.5, 0, 0.4365]]}}, "values": {"formation_energy_eV_per_atom": -0.897, "energy_above_hull_meV_per_atom": 101, "cohesive_energy_eV_per_atom": 6.44, "band_gap_eV": 0.0, "states_at_fermi_level_per_eV_per_atom": 0.35, "unenhanced_sommerfeld_coefficient_mJ_per_K2_per_mol_of_atoms": 0.84, "density_g_per_cm3": 4.85, "volume_Å3_per_atom": 9.29, "magnetic_order": "none", "dimensions_of_bonding": 3, "is_polar": false, "nearest_neighbours_Å": {"B–B": 1.73, "Ti–B": 2.29, "V–B": 2.35}, "neighbours": {"Ti": "7 B (2 at 2.29, 4 at 2.31 and 1 at 2.52 Å), 8 Ti (4 at 2.82, 2 at 3.01 and 2 at 3.17 Å) and 2 V at 2.93 Å", "V": "12 B (8 at 2.35 and 4 at 2.38 Å), 4 Ti at 2.93 Å and 4 V (2 at 3.01 and 2 at 3.17 Å)", "B1": "2 B at 1.76 Å (118° apart), 5 Ti (4 at 2.31 and 1 at 2.52 Å) and 2 V at 2.38 Å", "B2": "3 B (1 at 1.73 and 2 at 1.76 Å), 2 Ti at 2.29 Å and 4 V at 2.35 Å"}, "lowest_mixture_of_other_formulas": [{"formula": "TiB2", "space_group": "P6/mmm", "share_of_atoms": 0.429, "formation_energy_eV_per_atom": -1.115, "structure_is_from": "the Materials Project"}, {"formula": "Ti3B4", "space_group": "Immm", "share_of_atoms": 0.333, "formation_energy_eV_per_atom": -0.993, "structure_is_from": "the Materials Project"}, {"formula": "V3B2", "space_group": "P4/mbm", "share_of_atoms": 0.238, "formation_energy_eV_per_atom": -0.796, "structure_is_from": "the Materials Project"}], "energy_above_that_mixture_meV_per_atom": 101}, "notes_on_the_results": {"notes": ["No lower state came from starting with parallel or opposed spins."]}, "run_times": {"relaxation_and_ground_state": ["The learned potential PET-OMat, first guess at the structure, which DFT may not use (7 atoms): 8 s on 4 vCPUs (AMD EPYC).", "r²SCAN single point, 8 runs: from 5 s (7 atoms, 144 k-points, spin-polarised) to 13 s (14 atoms, 256 k-points, spin-polarised, light settings) on 4 vCPUs (AMD EPYC), summing to 65 s.", "r²SCAN single point, 3 runs (14 atoms, spin-polarised, light settings): from 6 s to 9 s (both of those: 288 k-points) on 16 vCPUs (AMD EPYC), summing to 22 s.", "r²SCAN relaxation (7 atoms, 576 k-points, 6 steps): 11 s on 4 vCPUs (AMD EPYC).", "r²SCAN relaxation (7 atoms, 1,600 k-points, 4 steps): 7 s on 16 vCPUs (AMD EPYC).", "r²SCAN single point with band energies (7 atoms, 675 k-points, bands at 535 k-points): 5 s on 16 vCPUs (AMD EPYC).", "Together these used 15 vCPU-minutes."]}}